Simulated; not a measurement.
{"formula": "Sn4As3Se", "space_group": "C2/m", "property": "orbital make-up of the electronic states", "method": {"name": "r²SCAN+rVV10, with Löwdin's projections of the states", "program": "our DFT code", "known_error": "In our tests on 61 crystals, our DFT code and VASP agreed within 0.05 eV on a centre and 1 point on a share nine times in ten, but another choice of orbitals often changes a share by 10 to 60% of itself, and typically moves a centre by 0.1 eV, or by 0.3 for an early metal's d and 0.7 for a metal's p."}, "notes": ["Our DFT code projects the states on free atoms' orbitals, made orthogonal by Löwdin's method, and our own script averages over energy, so counts and shares are approximate.", "A shell's centre is the mean energy of the middle 80% of its filled states, over all its element's atoms, and its marks are the means around their 10% and 90% points. Its count includes its share of the bonds, so a formally empty shell has one too.", "Energies are from the Fermi level, and states are counted down to −17 eV. A shell may have gaps between its marks, so its centre is a mean and needn't be a level. Weight in a distant band can pull a mark far out, and the centre too.", "Densities of states are of both spins, and are converged to about 5%, except beside narrow peaks and in dips. Those at the Fermi level are averaged over about 0.1 eV, so beside a steep edge they take in its tail.", "The rest of the states lies in shells that aren't named, such as most elements' outer s, or in no orbital, as between the atoms.", "These states are calculated without spin–orbit coupling, which would split Se 4p and Sn 5p."], "values": {"filled_shells": {"Sn 5s": {"electrons_per_atom": 1.6, "centre_eV": -6.66, "lower_mark_eV": -10.7, "upper_mark_eV": -1.4}, "Sn 5p": {"electrons_per_atom": 2.0, "centre_eV": null, "lower_mark_eV": null, "upper_mark_eV": -1.1}, "As 4s": {"electrons_per_atom": 1.7, "centre_eV": -10.95, "lower_mark_eV": -12.6, "upper_mark_eV": -5.3}, "As 4p": {"electrons_per_atom": 3.6, "centre_eV": -3.38, "lower_mark_eV": -7.6, "upper_mark_eV": -1.0}, "Se 4p": {"electrons_per_atom": 4.4, "centre_eV": -3.61, "lower_mark_eV": -6.9, "upper_mark_eV": -1.4}}, "states_at_the_fermi_level_per_eV_per_atom": 0.45, "mean_states_per_eV_per_atom_in_ranges_from_the_fermi_level": {"−1.5 to 0 eV": 0.38, "−0.3 to 0 eV": 0.39, "0 to 0.3 eV": 0.5, "0 to 1.5 eV": 0.29}, "shares_at_the_fermi_level_percent": {"As 4p": 37, "Sn 5p": 25, "Sn 5s": 22, "Se 4p": 10, "As 4s": 2, "the rest": 3}, "states_at_the_fermi_level_per_eV_per_atom_of_its_element": {"Sn 5s": 0.2, "Sn 5p": 0.23, "As 4s": 0.029, "As 4p": 0.45, "Se 4p": 0.37}}, "structure": {"cell": {"a": 13.593, "b": 4.084, "c": 7.073, "beta": 100.48}, "sites": [["Sn", "4i", 0.131, 0, 0.3673], ["Sn", "4i", 0.3735, 0, 0.116], ["As", "2a", 0, 0, 0], ["As", "4i", 0.2446, 0, 0.7478], ["Se", "2d", 0, 0.5, 0.5]], "relaxed_in": "r²SCAN+rVV10", "starting_structure": "a calculated one from the Alexandria database"}, "ground_state": {"method": "r²SCAN+rVV10", "program": "our DFT code", "energy_above_hull_meV_per_atom": 34, "magnetic_order": "none"}, "notes_on_the_results": {"notes": ["Part of Sn 5p lies far down, among the s bands, which pull its lower mark down to −12.0 eV, and can pull its centre too, which comes out at −4.44 eV, so neither is given as a value.", "Within 1.5 eV of the Fermi level the density of states, per eV and atom and averaged over about 0.1 eV, is highest (0.58) at the lower end of that range. Within 1.5 eV of the Fermi level it is lowest (0.069) at +1.10 eV.", "The remaining notes are on the crystal's structure and ground state.", "The crystal's relaxation began in space group P1 with 8 atoms in the primitive cell, and ended within 0.03 Å of the higher symmetry of space group C2/m."]}, "run_times": {"this_property": ["Our DFT code, r²SCAN+rVV10 single point with density of states (8 atoms, 270 k-points, 1,700-point k-mesh for the density of states): 1.9 min on 16 vCPUs (AMD EPYC)."]}}